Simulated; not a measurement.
{"formula": "Sr5Ga6O14", "space_group": "P2_1/c", "property": "pair of antisites", "of": {"defect": "Ga and Sr on each other's sites", "charge": 0}, "method": {"name": "r²SCAN supercell, relaxed in a fixed cell", "program": "dft", "known_error": "It wasn't checked against measurement; in our tests larger cells changed it by up to 0.52 eV, and may change it by more where the two atoms aren't neighbours or leave their sites."}, "notes": ["Only the neutral defect was calculated, though in a crystal with a gap a charged one may cost less.", "An element's sites are numbered in the order in which the structure lists them.", "The remaining notes are on the crystal's structure and ground state.", "The measured crystal that matches it was made under high pressure, and may be only metastable at normal pressure.", "The gap in r²SCAN is typically 20 to 30% too narrow, by our tests."], "values": {"energy_to_exchange_two_nearby_atoms_eV": null}, "structure": {"cell": {"a": 8.156, "b": 8.191, "c": 10.894, "beta": 92.33}, "sites": [["Sr", "2a", 0, 0, 0], ["Sr", "4e", 0.1593, 0.09, 0.469], ["Sr", "4e", 0.4083, 0.7477, 0.0026], ["Ga", "4e", 0.1043, 0.7287, 0.7394], ["Ga", "4e", 0.2688, 0.0862, 0.753], ["Ga", "4e", 0.3867, 0.0598, 0.2122], ["O", "4e", 0.1015, 0.1816, 0.8377], ["O", "4e", 0.1058, 0.7208, 0.9056], ["O", "4e", 0.1633, 0.5774, 0.1618], ["O", "4e", 0.228, 0.5819, 0.6515], ["O", "4e", 0.3369, 0.2381, 0.6387], ["O", "4e", 0.4133, 0.0586, 0.3771], ["O", "4e", 0.4243, 0.0104, 0.8654]], "relaxed_in": "r²SCAN", "starting_structure": "a measured one from the Crystallography Open Database"}, "ground_state": {"method": "r²SCAN", "program": "dft", "energy_above_hull_meV_per_atom": 4, "magnetic_order": "none"}, "notes_on_the_results": {"notes": ["Its energy isn't settled. Of the 50 atoms over 5.0 Å away, it moves 1 by more than the 0.5 Å that is allowed. The largest such move is O's 0.63 Å, so the supercell may be too small for it, or the crystal unstable. In a supercell of 100 atoms that repeats every 11.6 Å, the calculation gave 2.61 eV for the exchange of Ga2–Sr2 (3.19 Å). A lone swap's energy in this crystal may be very different, so nothing here counts as a value. A learned potential (PET-OMat) gave DFT its first guess."]}, "run_times": {"this_property": ["The learned potential PET-OMat, relaxations of a supercell with an antisite pair (100 atoms, 17 defect positions): 2.3 min on 16 vCPUs (Intel Xeon).", "r²SCAN relaxation in a fixed cell, 10 runs (100 atoms, 9 k-points): from 74 s (5 steps) to 1.7 min (7 steps) on 16 vCPUs (AMD EPYC), summing to 14 min.", "r²SCAN single point, 21 runs: from 16 s (50 atoms, 24 k-points) to 2.1 min (100 atoms, 9 k-points, spin-polarised) on 16 vCPUs, summing to 31 min.", "Together these used 13 vCPU-hours.", "Its runs, timed or not, include those on the perfect crystal."]}}